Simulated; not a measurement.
{"formula": "Bi2Mo3O12", "space_group": "P2_1/c", "property": "point defect", "of": {"defect": "C on O's site", "site": ["O", "4e", 0.3754, 0.2069, 0.4284]}, "method": {"name": "HSE06 supercell at one k-point, with the atoms held where r²SCAN left them after a search in PBEsol, and corrected for its size", "program": "VASP 6.6.1, with our DFT code for the band gap and the permittivities, and pydefect 0.10.1 for the correction", "known_error": "Only two deep acceptors' levels were checked, which were 0.06 and 0.13 eV deeper than measured."}, "notes": ["In such a compound of Bi and Mo, HSE06's gap may be too wide as well as too narrow, and the levels' depths err with it.", "The remaining notes are on the crystal's structure and ground state.", "With spin–orbit coupling a gap in r²SCAN is usually too narrow, so it needn't be nearer the real one than the gap without."], "caution": "Some of these results are doubtful; see the notes after them.", "values": {"host_band_gap_eV": 3.68, "stable_charges": null, "transition_levels": [{"charges": "+4/+3", "above_valence_band_eV": 2.34, "below_conduction_band_eV": 1.34}, {"charges": "+3/0", "above_valence_band_eV": null, "below_conduction_band_eV": null}, {"charges": "0/-2", "above_valence_band_eV": 2.69, "below_conduction_band_eV": 1.0}]}, "structure": {"cell": {"a": 7.709, "b": 11.463, "c": 11.951, "beta": 114.61}, "sites": [["Bi", "4e", 0.09, 0.1294, 0.4181], ["Bi", "4e", 0.2634, 0.6329, 0.7562], ["Mo", "4e", 0.0435, 0.6139, 0.4191], ["Mo", "4e", 0.2601, 0.1321, 0.8006], ["Mo", "4e", 0.4241, 0.6501, 0.1073], ["O", "4e", 0.0444, 0.2087, 0.8007], ["O", "4e", 0.0606, 0.0542, 0.2394], ["O", "4e", 0.1276, 0.2108, 0.0783], ["O", "4e", 0.1345, 0.5493, 0.5777], ["O", "4e", 0.1564, 0.0584, 0.6603], ["O", "4e", 0.2219, 0.6962, 0.1489], ["O", "4e", 0.2319, 0.7043, 0.4328], ["O", "4e", 0.2962, 0.5606, 0.9791], ["O", "4e", 0.3035, 0.0289, 0.9111], ["O", "4e", 0.3754, 0.2069, 0.4284], ["O", "4e", 0.4568, 0.0503, 0.2799], ["O", "4e", 0.4881, 0.185, 0.7973]], "relaxed_in": "r²SCAN", "starting_structure": "a calculated one from the Materials Project"}, "ground_state": {"method": "r²SCAN", "program": "our DFT code", "energy_above_hull_meV_per_atom": 0, "magnetic_order": "none"}, "notes_on_the_results": {"notes": ["Charges from +4 to −2 were calculated, in a supercell of 136 atoms whose images lie 12.0 Å apart. There, at one mean-value k-point, away from Γ, VASP relaxed 23 defect structures with PBEsol, and then, with r²SCAN, the best at each charge that the defect held. A relaxation stops, often at its first step in the second functional, once it is predicted to gain under 4 meV more in the first or 8 meV in the second, and that gain is counted. One that runs out of steps may have up to 50 meV left. The size correction (after Kumagai and Oba) uses a static permittivity of 18 to 37 by axis. Of three sites it is on the one that is lowest at a charge of −2, by 0.02 and 0.48 eV in PBEsol. Its other charges were started only there, and on another site its levels may differ. Of the twelve sites that O has, only three were calculated.", "VASP then ran HSE06 on seven of the defect's structures and on the perfect cell, with the atoms held. Those are the states that were stable in r²SCAN or might become so, and the hybrid hasn't tested any other charge. The valence-band top is the perfect cell's highest level, moved by r²SCAN's step from its k-point to the true top, and the gap of 3.7 eV is HSE06's by our DFT code. These values leave out spin–orbit coupling, which narrows the ground state's gap by 0.17 eV.", "The study in r²SCAN has these doubts. The closed shell at a charge of +2 came out unstable beside a stable open one, from whose structure it wasn't started. So a lower form or spin of it may have been missed, and its energy and levels aren't settled. That charge may be the lowest in mid-gap, so the energy there isn't settled. The hybrid ran only on its structures, so a level beside a charge of +2 isn't settled here either.", "As the Fermi level rises through the gap, the defect's charge seems to go from +4 to +3, then 0, then −2. (+4/+3) lies 2.34 eV above the valence-band top and 1.34 eV below the conduction-band bottom. (+3/0) isn't settled, and came out 2.62 eV above the valence-band top and 1.07 eV below the conduction-band bottom. It takes more than one electron at once (negative U), and there the charge +2 lies 0.31 eV higher and +1 lies 0.09 eV higher. (0/−2) lies 2.69 eV above the valence-band top and 1.00 eV below the conduction-band bottom. It takes more than one electron at once (negative U), and there the charge −1 lies 0.42 eV higher.", "Counting from the valence-band top, the study from r²SCAN's energies, in the same gap, has (+4/+3) at 2.45 eV; (+3/+1) at 2.46 eV; (+1/0) at 2.49 eV; (0/−2) at 2.55 eV. Not all of that study's levels are settled.", "At a charge of −2, it has 1 Mo at 1.85 Å and 1 Bi at 2.23 Å, where O had 1 Mo at 1.88 Å and 1 Bi at 2.33 Å. At a charge of 0, it has 1 O at 1.37 Å and 1 Mo at 1.93 Å, where O had 1 Mo at 1.88 Å, and lies 1.3 Å off the site, and one O atom has moved 0.8 Å off its site. At a charge of +3, with one unpaired electron and 77% of the atoms' spin on one Mo, it has 1 O at 1.14 Å, where O had 1 Mo at 1.88 Å (of which 1 Mo is now 3.50 Å away), and lies 3.8 Å off the site, and 2 O atoms have moved 2.5 to 3.2 Å off their sites. At a charge of +4, it has 1 O at 1.13 Å, where O had 1 Mo at 1.88 Å (of which 1 Mo is now 3.50 Å away), and lies 3.8 Å off the site, and one O atom has moved 3.1 Å off its site.", "At a charge of +2, HSE06 leaves a force of 1.4 eV/Å, net of any in the perfect cell, on an atom of a localised state that misses being stable by 0.31 eV, so that state might gain up to some tenths of an eV by relaxing.", "No charge more positive than +4 was calculated, though it may reach one, so a level may be missing. At a charge of +3 and +4 it has moved so far that it is really an interstitial beside a vacancy. Only the nearest neighbours are listed, so longer bonds may be left out.", "Another form of this crystal is 1 meV per atom lower, so this one may be unstable to a distortion that this supercell can't hold.", "The remaining notes are on the crystal's structure and ground state.", "The ground state's band edges weren't searched for again with spin–orbit coupling, so its gap with that may be too wide.", "Without spin–orbit coupling, a wide gap in r²SCAN of an oxide of Bi is typically within about 10% of the measured edge of absorption."]}, "run_times": {"this_property": ["Our DFT code, r²SCAN single point (68 atoms, 12 k-points): 19 s on 16 vCPUs (AMD EPYC).", "Our DFT code, HSE06 single point with band energies (68 atoms, 6 k-points, bands at 3 k-points): 7.0 min on 32 vCPUs (AMD EPYC).", "Our DFT code, r²SCAN single point with band energies (68 atoms, 24 k-points, bands at 4 k-points): 31 s on 16 vCPUs (AMD EPYC).", "Our DFT code, r²SCAN DFPT Γ-point phonons, permittivity and Born charges with their ground state (68 atoms, 20 k-points, further k-points of its own for the field's response): 13 min on 16 vCPUs (AMD EPYC).", "pydefect, finite-size charge corrections, 33 runs: 2 to 4 s each on 4 vCPUs, summing to 83 s.", "Its runs, timed or not, include those on the perfect crystal, and the semilocal search for the defect's structures."]}}